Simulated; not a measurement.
{"series": "Wet etching by water, with 3 further water molecules: Si–OSiH₃, with F or OSiH₃ on the centre", "what_changes": "the number of OSiH₃ groups on the centre", "about": "These values are gathered from the members' own records, and the series may have further members that aren't given here. A pair of members is compared in the methods that have both. The methods disagree on it if two put it in opposite orders, each by more than any stated margin, and it's otherwise too close to tell if one is within that margin. Signs are counted likewise. A percentage is null where the mean size is within the margin. Agreement between methods doesn't show that they're right.", "quantities": [{"quantity": "the free-energy barrier at 25 °C, in kJ/mol, as the largest rise from the separate reactants, their complex or an intermediate", "methods_and_checks": ["Each cluster is a free molecule, whose name gives the bond that breaks after a dash, or as atoms 1 and 2 of its SMILES, and one step's rate isn't a film's etch rate. The functionals' values are def2-TZVPD single points by PySCF 2.15.1, in SMD water unless another continuum is named, on B3LYP-D4's structures, which a learned potential proposed, and with B3LYP-D4's vibrations. Any CCSD(T) is Psi4 1.11's DLPNO, with MP2's correction to the basis limit and ωB97M-V's solvation. The separate reactants are the cluster alone, and the etchant with its waters, each at 1 mol/L but for water, which is pure. Every method's barrier is along the path whose top is the lowest found by ωB97M-V, though it may start from a minimum beside that path, and every method's highest free energy is on that same path, which needn't be the lowest by the other methods. These calculations missed their check against measurements. ωB97M-V's barriers are 13 kJ/mol (17%) off on average for molecules in water, and order 49 of 53 clearly different pairs rightly, but its differences are about as far off as the measured ones are large. Against films' etch rates it's 27 kJ/mol (30%) off for Si, Ge and their compounds, and 44 (54%) too low for metals' oxides. It orders only 24 of 35 clear pairs of films rightly, and wrongly makes nitride faster than silica in dilute HF, and Ge slower than Si in H₂O₂."], "members": [{"member": "SiF₃–OSiH₃", "note": "Associative.", "ωB97M-V": 28.0, "PBE0-D3(BJ)": 31.8, "r²SCAN-D4": 28.0, "LC-ωPBE-D3(BJ)": 32.1, "CCSD(T)": 35.7, "ωB97M-V in C-PCM": 34.5}, {"member": "Si(OSiH₃)F₂–OSiH₃", "note": "Associative.", "ωB97M-V": 43.2, "PBE0-D3(BJ)": 48.3, "r²SCAN-D4": 41.7, "CCSD(T)": 56.7, "ωB97M-V in C-PCM": 48.6}, {"member": "Si(OSiH₃)₂F–OSiH₃", "note": "Associative.", "ωB97M-V": 63.9, "PBE0-D3(BJ)": 62.0, "r²SCAN-D4": 52.1, "LC-ωPBE-D3(BJ)": 61.6, "CCSD(T)": 82.6, "ωB97M-V in C-PCM": 77.3}, {"member": "Si(OSiH₃)₃–OSiH₃", "note": "Associative.", "ωB97M-V": 89.0, "PBE0-D3(BJ)": 87.2, "r²SCAN-D4": 79.2, "LC-ωPBE-D3(BJ)": 86.8, "ωB97M-V in C-PCM": 97.5}]}, {"quantity": "the path's highest free energy above the separate reactants at 25 °C, in kJ/mol", "methods_and_checks": ["Each cluster is a free molecule, whose name gives the bond that breaks after a dash, or as atoms 1 and 2 of its SMILES, and one step's rate isn't a film's etch rate. The functionals' values are def2-TZVPD single points by PySCF 2.15.1, in SMD water unless another continuum is named, on B3LYP-D4's structures, which a learned potential proposed, and with B3LYP-D4's vibrations. Any CCSD(T) is Psi4 1.11's DLPNO, with MP2's correction to the basis limit and ωB97M-V's solvation. The separate reactants are the cluster alone, and the etchant with its waters, each at 1 mol/L but for water, which is pure. Every method's barrier is along the path whose top is the lowest found by ωB97M-V, though it may start from a minimum beside that path, and every method's highest free energy is on that same path, which needn't be the lowest by the other methods. These calculations missed their check against measurements. ωB97M-V's barriers are 13 kJ/mol (17%) off on average for molecules in water, and order 49 of 53 clearly different pairs rightly, but its differences are about as far off as the measured ones are large. Against films' etch rates it's 27 kJ/mol (30%) off for Si, Ge and their compounds, and 44 (54%) too low for metals' oxides. It orders only 24 of 35 clear pairs of films rightly, and wrongly makes nitride faster than silica in dilute HF, and Ge slower than Si in H₂O₂."], "members": [{"member": "SiF₃–OSiH₃", "ωB97M-V": 28.0, "PBE0-D3(BJ)": 31.8, "r²SCAN-D4": 25.6, "LC-ωPBE-D3(BJ)": 32.1, "CCSD(T)": 35.7, "ωB97M-V in C-PCM": 34.5}, {"member": "Si(OSiH₃)F₂–OSiH₃", "ωB97M-V": 43.2, "PBE0-D3(BJ)": 48.3, "r²SCAN-D4": 41.7, "CCSD(T)": 56.7, "ωB97M-V in C-PCM": 48.6}, {"member": "Si(OSiH₃)₂F–OSiH₃", "ωB97M-V": 63.9, "PBE0-D3(BJ)": 62.0, "r²SCAN-D4": 52.1, "LC-ωPBE-D3(BJ)": 61.6, "CCSD(T)": 82.6, "ωB97M-V in C-PCM": 77.3}, {"member": "Si(OSiH₃)₃–OSiH₃", "ωB97M-V": 89.0, "PBE0-D3(BJ)": 87.2, "r²SCAN-D4": 79.2, "LC-ωPBE-D3(BJ)": 86.8, "ωB97M-V in C-PCM": 97.5}]}, {"quantity": "the free energy of the whole reaction with the neutral reagent, between separate molecules with no explicit water at 25 °C, in kJ/mol", "methods_and_checks": ["Each cluster is a free molecule, whose name gives the bond that breaks after a dash, or as atoms 1 and 2 of its SMILES, and one step's rate isn't a film's etch rate. The functionals' values are def2-TZVPD single points by PySCF 2.15.1, in SMD water unless another continuum is named, on B3LYP-D4's structures, which a learned potential proposed, and with B3LYP-D4's vibrations. Any CCSD(T) is Psi4 1.11's DLPNO, with MP2's correction to the basis limit and ωB97M-V's solvation. The separate reactants are the cluster alone, and the etchant with its waters, each at 1 mol/L but for water, which is pure.", "Against eight measured equilibria, ωB97M-V's net reactions are 28 kJ/mol (109%) too favourable for the four in which HF replaces a borate's OH, and 6 (47%) off on average for the rest."], "members": [{"member": "SiF₃–OSiH₃", "ωB97M-V": 1.5, "PBE0-D3(BJ)": 1.7, "r²SCAN-D4": 0.1, "LC-ωPBE-D3(BJ)": 3.7, "CCSD(T)": 4.0, "ωB97M-V in C-PCM": 2.2}, {"member": "Si(OSiH₃)F₂–OSiH₃", "ωB97M-V": 6.5, "PBE0-D3(BJ)": 7.6, "r²SCAN-D4": 5.5, "LC-ωPBE-D3(BJ)": 9.4, "CCSD(T)": 9.1, "ωB97M-V in C-PCM": 7.0}, {"member": "Si(OSiH₃)₂F–OSiH₃", "ωB97M-V": 5.2, "PBE0-D3(BJ)": 6.0, "r²SCAN-D4": 4.6, "LC-ωPBE-D3(BJ)": 7.8, "CCSD(T)": 7.5, "ωB97M-V in C-PCM": 6.1}, {"member": "Si(OSiH₃)₃–OSiH₃", "ωB97M-V": 7.6, "PBE0-D3(BJ)": 8.5, "r²SCAN-D4": 7.2, "LC-ωPBE-D3(BJ)": 10.4, "CCSD(T)": 9.8, "ωB97M-V in C-PCM": 8.5}], "agreement": {"margin": 4.0, "all methods": {"on_each_member's_sign": {"agree": 3, "disagree": 0, "too_close_to_tell": 1}, "on_each_pair's_order": {"agree": 2, "disagree": 0, "too_close_to_tell": 4}}, "PBE0-D3(BJ) against ωB97M-V": {"on_each_member's_sign": {"agree": 3, "disagree": 0, "too_close_to_tell": 1}, "on_each_pair's_order": {"agree": 2, "disagree": 0, "too_close_to_tell": 4}, "mean_difference": 0.75, "mean_absolute_difference_as_percent_of_the_mean_size": 14.4, "mean_absolute_difference_in_changes_between_members_as_percent_of_their_mean_size": null}, "r²SCAN-D4 against ωB97M-V": {"on_each_member's_sign": {"agree": 3, "disagree": 0, "too_close_to_tell": 1}, "on_each_pair's_order": {"agree": 2, "disagree": 0, "too_close_to_tell": 4}, "mean_difference": -0.85, "mean_absolute_difference_as_percent_of_the_mean_size": 16.3, "mean_absolute_difference_in_changes_between_members_as_percent_of_their_mean_size": null}, "LC-ωPBE-D3(BJ) against ωB97M-V": {"on_each_member's_sign": {"agree": 3, "disagree": 0, "too_close_to_tell": 1}, "on_each_pair's_order": {"agree": 2, "disagree": 0, "too_close_to_tell": 4}, "mean_difference": 2.62, "mean_absolute_difference_as_percent_of_the_mean_size": 50.5, "mean_absolute_difference_in_changes_between_members_as_percent_of_their_mean_size": null}, "CCSD(T) against ωB97M-V": {"on_each_member's_sign": {"agree": 3, "disagree": 0, "too_close_to_tell": 1}, "on_each_pair's_order": {"agree": 2, "disagree": 0, "too_close_to_tell": 4}, "mean_difference": 2.4, "mean_absolute_difference_as_percent_of_the_mean_size": 46.2, "mean_absolute_difference_in_changes_between_members_as_percent_of_their_mean_size": null}, "ωB97M-V in C-PCM against ωB97M-V": {"on_each_member's_sign": {"agree": 3, "disagree": 0, "too_close_to_tell": 1}, "on_each_pair's_order": {"agree": 2, "disagree": 0, "too_close_to_tell": 4}, "mean_difference": 0.75, "mean_absolute_difference_as_percent_of_the_mean_size": 14.4, "mean_absolute_difference_in_changes_between_members_as_percent_of_their_mean_size": null}}}]}